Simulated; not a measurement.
{"material": "amorphous Ge₃₆Se₃₂Te₃₂", "family": "selector and phase-change alloys", "design": {"base": "Ge", "second": "Te", "second_percent": 32, "third": "Se", "third_percent": 32, "fourth": null, "fourth_percent": 0}, "nominal_atomic_percent": {"Ge": 36.0, "Se": 32.0, "Te": 32.0}, "method": "One cell of this glass, which learned potentials quenched from the melt and DFT then relaxed. One cell's values scatter about the glass's. The melts were cooled under a load, which was chosen to bring six trial glasses near their measured densities. So fast a quench leaves more disorder than a real glass has, and the composition may really crystallise or unmix. VASP then calculated the cells in r²SCAN+rVV10 at one k-point, without spin. A cell counts as relaxed if no force is over 0.15 eV/Å. A learned potential proposes how the ions follow a strain or a field, and directions in which it slides are pinned. That can leave one cell's modulus a fifth too high. The moduli are Voigt's averages, an upper bound. Neighbours are counted within 0.4 Å of the sum of their covalent radii but not across four-membered rings, and their means are over the atoms. The mean bond length averages each kind of bond's median. The formation energy is from the elements' crystals and molecules, whose runs had their own cutoff and k-meshes, with no correction. The electrons' responses are plain r²SCAN's. The spectrum is of independent electrons on a finer mesh, with the empty bands raised by HSE06's shift. Tauc's line is fitted where α is 100,000 to 400,000 per cm. The index is at 1550 nm, from that spectrum alone. The index leaves out the defects' absorption, below the Tauc gap or under 0.25 eV in r²SCAN. A nearly gapless cell's index can be a fifth from the others'.", "check_against_measurements": {"summary": "Against measurements on chalcogenide films and glasses, this method's mean error, and its root-mean-square error in a change, were: density 3% low and 4% (32 cases, and 1 with no value); Young's modulus 14% low and 20% (32 cases); index 7% high and 11% (18 cases); dielectric constant κ 4% high and 24% (8 cases, and 2 with no value); Tauc gap 22% low and 29% (27 cases). Over amorphous materials of all sorts, they were 1% high and 2% for 50 bond lengths, and 1% high and 13% for 53 coordination numbers. Between like materials the Tauc gap did no better than predicting no change. There were too few cases to judge dielectric constant κ. No formation energy or thermal conductivity was compared.", "properties": {"density": {"bar": "met", "least_change_taken_as_resolved": "10%"}, "Young's modulus": {"bar": "missed, with an error in a change of 20%, against a bar of 13% and 44% for predicting no change", "least_change_taken_as_resolved": "22%"}, "refractive index": {"bar": "missed, with an error in a change of 11%, against a bar of 3.5% and 22% for predicting no change", "least_change_taken_as_resolved": "13%"}, "mean bond length": {"bar": "missed, with an error in a change of 2.7% among films, against a bar of 2% and 22% for predicting no change", "least_change_taken_as_resolved": "4%"}, "mean coordination number": {"bar": "missed, with an error in a change of 13% (15% among films), against a bar of 10% and 69% for predicting no change", "least_change_taken_as_resolved": "17%"}}, "failed": {"Tauc gap, between like materials": "an error in a change of 29%, against a bar of 9% and 24% for predicting no change"}}, "atoms_in_the_cell": {"Ge": 36, "Se": 32, "Te": 32}, "density_g_per_cm3": 4.757, "youngs_modulus_gpa": 19.348, "mean_coordination": 2.7, "mean_bond_length_angstrom": 2.529, "formation_energy_ev_per_atom": -0.068, "static_dielectric_constant": 14.976, "refractive_index": 3.231, "tauc_gap_ev": 0.866, "bulk_modulus_gpa": 13.936, "shear_modulus_gpa": 7.626, "electronic_dielectric_constant": 9.385, "hse06_gap_between_levels_at_gamma_ev": 1.15, "failures": [], "structure_from_the_learned_potential": {"cubic_cell_side_angstrom": 14.629, "positions_angstrom": {"Ge": [[12.526, 4.497, 4.538], [14.409, 11.167, 1.903], [10.955, 8.595, 0.083], [12.364, 4.393, 8.14], [12.798, 4.048, 14.136], [0.204, 1.535, 12.029], [6.753, 6.962, 10.37], [5.985, 1.535, 5.895], [3.947, 12.552, 0.174], [2.291, 0.763, 5.813], [0.37, 7.048, 13.685], [6.78, 5.153, 6.969], [0.578, 7.544, 6.756], [7.175, 7.986, 14.157], [12.847, 4.911, 11.828], [8.331, 0.381, 12.163], [2.725, 3.154, 5.362], [11.456, 11.878, 2.13], [13.076, 1.455, 6.389], [8.581, 5.628, 1.081], [3.922, 9.367, 8.306], [2.684, 9.36, 1.433], [9.942, 2.982, 12.392], [2.808, 0.448, 1.835], [1.421, 10.892, 9.468], [9.507, 1.995, 5.618], [5.112, 0.15, 11.751], [3.887, 6.541, 13.987], [9.518, 10.664, 12.205], [5.419, 4.971, 1.927], [8.043, 10.097, 7.464], [11.947, 7.897, 6.369], [4.498, 5.858, 7.563], [9.277, 11.502, 4.933], [8.829, 4.155, 3.951], [7.227, 11.998, 12.17]], "Se": [[10.656, 0.777, 11.851], [4.718, 10.64, 1.337], [8.144, 6.427, 8.381], [7.56, 3.549, 1.717], [4.129, 7.967, 6.424], [7.294, 13.798, 10.379], [2.381, 8.759, 10.013], [2.551, 4.487, 7.31], [8.599, 6.249, 13.388], [2.908, 11.431, 7.667], [13.196, 12.639, 3.509], [6.875, 7.287, 1.802], [1.9, 14.189, 3.826], [10.671, 4.689, 10.876], [2.096, 5.798, 12.644], [7.878, 13.587, 13.96], [11.762, 9.529, 2.227], [10.268, 5.815, 2.728], [13.319, 7.249, 12.005], [4.843, 2.952, 4.383], [5.006, 14.462, 1.108], [10.519, 3.564, 0.008], [7.164, 5.803, 4.732], [14.102, 3.633, 6.406], [13.773, 10.854, 8.823], [7.595, 2.639, 12.281], [5.263, 4.68, 14.084], [8.624, 9.907, 14.498], [3.151, 7.029, 1.595], [9.251, 12.483, 2.778], [4.466, 6.056, 9.876], [5.131, 8.378, 12.999]], "Te": [[12.019, 12.872, 14.399], [3.492, 1.036, 9.835], [14.578, 3.624, 10.422], [1.121, 3.804, 3.416], [13.765, 1.695, 14.4], [1.238, 12.414, 11.593], [2.741, 1.69, 12.511], [13.742, 7.038, 4.503], [2.718, 3.038, 1.351], [4.405, 14.425, 7.016], [13.78, 14.048, 10.849], [8.796, 8.941, 5.188], [11.609, 1.504, 8.564], [9.701, 8.437, 10.824], [13.756, 5.886, 1.054], [7.13, 2.749, 7.881], [4.405, 12.14, 12.239], [9.676, 14.348, 7.612], [1.555, 10.111, 3.602], [7.644, 0.519, 4.211], [7.24, 12.328, 6.322], [10.573, 5.215, 6.271], [12.157, 10.494, 13.057], [11.301, 12.433, 6.399], [14.04, 10.049, 6.395], [13.261, 6.955, 8.585], [1.413, 13.269, 0.439], [1.167, 9.536, 13.906], [11.757, 1.275, 4.185], [10.317, 10.338, 8.806], [6.299, 9.655, 9.443], [0.323, 14.462, 7.185]]}}, "structure_relaxed_by_dft": {"cubic_cell_side_angstrom": 14.767, "positions_angstrom": {"Ge": [[12.831, 4.65, 4.426], [14.475, 11.131, 1.937], [10.904, 8.63, 0.094], [12.443, 4.638, 8.12], [12.872, 4.017, 14.233], [0.09, 1.479, 11.919], [6.906, 6.946, 10.508], [6.05, 1.642, 5.899], [3.813, 12.69, 0.153], [2.234, 0.966, 5.832], [0.313, 7.065, 13.719], [6.877, 5.188, 7.081], [0.804, 7.512, 6.74], [7.197, 7.989, 14.331], [12.846, 4.897, 11.941], [8.365, 0.234, 12.309], [2.781, 3.328, 5.379], [11.507, 11.85, 2.271], [13.191, 1.6, 6.479], [8.546, 5.628, 1.207], [4.143, 9.428, 8.462], [2.657, 9.41, 1.255], [9.969, 2.886, 12.567], [2.579, 0.401, 1.895], [1.652, 11.049, 9.595], [9.641, 1.893, 5.757], [5.088, 0.177, 11.772], [3.888, 6.573, 14.001], [9.558, 10.733, 12.338], [5.425, 4.914, 1.797], [8.226, 10.286, 7.697], [12.396, 8.264, 6.236], [4.602, 5.889, 7.677], [9.395, 11.672, 5.133], [9.141, 4.324, 4.242], [7.17, 11.966, 12.368]], "Se": [[10.703, 0.664, 12.053], [4.673, 10.727, 1.16], [8.288, 6.398, 8.52], [7.571, 3.549, 1.754], [4.295, 8.036, 6.556], [7.334, 13.766, 10.541], [2.571, 8.881, 10.162], [2.627, 4.556, 7.421], [8.655, 6.226, 13.657], [3.259, 11.557, 7.871], [13.305, 12.476, 3.669], [6.81, 7.295, 1.828], [1.53, 14.521, 3.911], [10.659, 4.584, 11.014], [2.082, 5.927, 12.607], [7.797, 13.636, 14.123], [11.676, 9.491, 2.266], [10.296, 5.995, 2.708], [13.308, 7.236, 12.108], [4.974, 3.255, 4.536], [4.809, 14.576, 1.209], [10.593, 3.533, 0.023], [7.314, 5.887, 4.878], [14.201, 3.813, 6.439], [14.2, 10.955, 8.796], [7.615, 2.5, 12.445], [5.247, 4.69, 14.087], [8.588, 9.949, 14.646], [3.117, 7.092, 1.461], [9.341, 12.572, 2.934], [4.597, 6.093, 10.001], [5.21, 8.402, 13.08]], "Te": [[11.974, 12.928, 14.689], [3.542, 0.956, 9.744], [14.635, 3.708, 10.497], [1.293, 4.156, 3.383], [13.907, 1.669, 14.348], [1.278, 12.692, 11.622], [2.655, 1.661, 12.39], [14.144, 7.115, 4.403], [2.694, 2.942, 1.352], [4.392, 14.629, 6.83], [13.75, 14.078, 10.857], [8.877, 9.112, 5.411], [11.69, 1.679, 8.652], [9.802, 8.472, 10.982], [13.926, 5.845, 0.992], [7.168, 2.759, 7.964], [4.339, 12.358, 12.356], [9.842, 14.5, 7.823], [1.668, 10.247, 3.493], [7.742, 0.551, 4.292], [7.384, 12.542, 6.559], [10.865, 5.614, 6.097], [12.155, 10.588, 13.284], [11.458, 12.566, 6.586], [14.642, 10.135, 6.396], [13.51, 7.135, 8.529], [1.26, 13.359, 0.412], [1.091, 9.573, 13.902], [11.858, 1.178, 4.312], [10.532, 10.358, 9.011], [6.499, 9.674, 9.662], [0.389, 0.185, 7.473]]}}, "run_times": ["melt and quench on a learned NEP in LAMMPS, and an anneal on PET-MAD-S 1.6, 6 runs (100 atoms): 980 to 1,130 s each on 4 vCPUs (AMD EPYC).", "r²SCAN+rVV10 relaxation in VASP, 6 runs (100 atoms): 590 to 2,895 s each on 16 vCPUs (AMD EPYC).", "r²SCAN response to a field in VASP, 4 runs (100 atoms): 1,238 to 2,182 s each on 16 vCPUs (AMD EPYC, Intel Xeon).", "r²SCAN+rVV10 force constants in VASP, 4 runs (100 atoms): 425 to 719 s each on 16 vCPUs (AMD EPYC, Intel Xeon).", "r²SCAN+rVV10 elastic constants in VASP, 6 runs (100 atoms): 661 to 1,434 s each on 16 vCPUs (AMD EPYC, Intel Xeon).", "HSE06 levels in VASP, 4 runs (100 atoms): 146 to 320 s each on 16 vCPUs (AMD EPYC).", "r²SCAN optical spectrum in VASP, 4 runs (100 atoms): 413 to 926 s each on 16 vCPUs (AMD EPYC)."]}